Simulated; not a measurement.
{"formula": "CaAu8Sb3", "space_group": "P1", "property": "Bader charges", "method": {"name": "r²SCAN, with Bader's analysis of the density", "program": "our DFT code", "known_error": "In our tests on over 100 crystals, our DFT code's and VASP's mean charges of an element differed by 0.01 e in the median, and by about 0.3 e at most, in perchlorates, where our DFT code's match a calculation with all the electrons."}, "notes": ["Sites are numbered by element in the order of the structure's list, and are given only where an element's atoms differ by 0.05 e or more.", "A Bader charge is not an oxidation state: in a salt it's usually smaller, and in an alloy it also counts how the atoms share the space.", "Our own script averages the atoms' charges, and gives any maximum of the density on a bond between two like atoms of a non-metal or metalloid to those atoms.", "Electrons between the atoms, as in an electride, count as an atom's unless the density has a maximum there.", "The values leave out spin–orbit coupling."], "values": {"mean_charges_e": {"Ca": 1.48, "Au": -0.33, "Sb": 0.39}, "charges_of_unlike_sites_e": {"Au1": -0.31, "Au2": -0.26, "Au3": -0.32, "Au4": -0.34, "Au5": -0.35, "Au6": -0.37, "Au7": -0.33, "Au8": -0.37, "Sb1": 0.37, "Sb2": 0.51, "Sb3": 0.3}, "mean_basin_volumes_Å3": {"Ca": 13.5, "Au": 21.0, "Sb": 23.1}}, "structure": {"cell": {"a": 5.608, "b": 5.665, "c": 9.664, "alpha": 72.96, "beta": 72.79, "gamma": 60.1}, "sites": [["Ca", "1a", 0, 0, 0], ["Au", "1a", 0.0264, 0.4364, 0.6803], ["Au", "1a", 0.0963, 0.2051, 0.4309], ["Au", "1a", 0.4444, 0.8729, 0.6604], ["Au", "1a", 0.4657, 0.3976, 0.2055], ["Au", "1a", 0.463, 0.9077, 0.1925], ["Au", "1a", 0.6438, 0.6771, 0.9312], ["Au", "1a", 0.8586, 0.0106, 0.7137], ["Au", "1a", 0.989, 0.4312, 0.1417], ["Sb", "1a", 0.3694, 0.402, 0.8567], ["Sb", "1a", 0.4969, 0.5036, 0.4757], ["Sb", "1a", 0.8354, 0.8818, 0.3896]], "relaxed_in": "r²SCAN", "starting_structure": "a calculated one from the Alexandria database"}, "ground_state": {"method": "r²SCAN", "program": "our DFT code", "energy_above_hull_meV_per_atom": 98, "magnetic_order": "none"}, "run_times": {"this_property": ["Our DFT code, r²SCAN single point with Bader charges (12 atoms, 405 k-points): 48 s on 16 vCPUs (AMD EPYC)."]}}